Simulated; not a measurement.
{"formula": "Ba2CuIr3O12", "space_group": "C2/m", "property": "magnetic moments under pressure", "method": {"name": "r²SCAN, from cells of slightly less and more volume with the shape and atoms relaxed, at 0 K", "program": "dft", "known_error": "In our tests of r²SCAN on three strongly magnetic metals, the net moment's fall with pressure was within 12% of the measured one in two of them, but three times too small in YFe₂, and in 29 crystals whose d ln m/d ln V was 1 or more, another meta-GGA found no magnetic order in half, and typically differed by a factor of two in the rest."}, "notes": ["The values leave out spin–orbit coupling.", "The remaining notes are on the crystal's structure and ground state.", "r²SCAN binds monovalent Cu in oxides too weakly against divalent Cu and the metal, by about 0.1 eV for each Cu atom in our test against measurement. So it makes Cu₂O unstable against CuO and Cu, though the real one is stable.", "Without a U, r²SCAN can turn an insulating oxide or halide with moments into a metal.", "The magnetic orders were compared without spin–orbit coupling, which is strong on Ir, and can change which is lowest.", "r²SCAN can give a metal moments that are too large, or that the real one lacks, and can choose the wrong order."], "caution": "Some of these results are doubtful; see the notes after them.", "structure": {"cell": {"a": 11.405, "b": 7.017, "c": 7.162, "beta": 122.69}, "sites": [["Ba", "4i", 0.4016, 0, 0.6604], ["Cu", "2a", 0, 0, 0], ["Ir", "2c", 0, 0, 0.5], ["Ir", "4e", 0.25, 0.25, 0], ["O", "4i", 0.1353, 0, 0.446], ["O", "4i", 0.3182, 0, 0.9958], ["O", "8j", 0.0872, 0.2252, 0.6979], ["O", "8j", 0.1397, 0.1824, 0.1159]], "relaxed_in": "r²SCAN", "starting_structure": "a calculated one from the Alexandria database"}, "values": {"log_moment_slope_with_log_volume": null, "hydrostatic_bulk_modulus_GPa": null}, "ground_state": {"method": "r²SCAN", "program": "dft", "energy_above_hull_meV_per_atom": 51, "magnetic_order": "ferrimagnetic", "kind_of_order_is_decided_in_this_method": false}, "notes_on_the_results": {"notes": ["Under pressure the cell's shape doesn't follow smoothly, so the numbers that follow may be far off, and don't count as results. With 2% less and more volume (steps of 0.02 in ln V), and the shape and atoms relaxed, in the same magnetic order, the pressure changes by +1.92 and −0.97 GPa, which is a bulk modulus of 72.3 GPa. Each 1% of volume changes a by 0.22%, b by 0.30% and c by 0.62%, and the angles too. The integral of the spin density's size, which is 0.25 μB per atom, changes by −15.86% when squeezed and by +4.92% when stretched. Those make no single slope, as where the spin state changes. The squeezed side alone gives a d ln m/d ln V of 7.93 and the stretched side 2.46, and neither counts as a result.", "Its elastic constants didn't settle whether the structure is mechanically stable, and these results are for it with its symmetry kept.", "The remaining notes are on the crystal's structure and ground state.", "The crystal's relaxation began in space group R-3m with 18 atoms in the primitive cell, and didn't keep that symmetry.", "The magnetic order is undecided, since the runs disagree on how the lowest states rank.", "Against the structure on which the magnetic orders were first compared, the lowest one's relaxation strains the crystal by up to 4.9% and shifts atoms by up to 0.71 Å.", "Spin–orbit coupling takes the ground state's density of states at the Fermi level from 0.37 to 0.47 per eV per atom.", "Spin–orbit coupling takes the ground state's largest spin moment from 0.68 to 0.39 μB."]}, "run_times": {"this_property": ["r²SCAN relaxation in a fixed cell, 10 runs (36 atoms, 192 k-points, spin-polarised): from 13 min (6 steps) to 44 min (11 steps) on 16 vCPUs (Intel Xeon), summing to 3.5 h."]}}